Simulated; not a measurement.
{"formula": "Li4TcH5", "space_group": "I4/m", "property": "elastic stiffness", "method": {"name": "r²SCAN, from the stresses under strains of about 1% with the atoms relaxed, at 0 K", "program": "dft", "known_error": "In our tests of r²SCAN on semiconductors and insulators without moments, the bulk modulus was typically 6% from the measured one (167 crystals), and the shear modulus 4%, mostly too high (57)."}, "notes": ["The constants are the independent ones, in Voigt's notation, with x along a and y in the plane of a and b.", "The first three moduli are a polycrystal's, as Hill's means of Reuss's and Voigt's bounds, and they give the sound speeds and the Debye temperature. The hydrostatic bulk modulus is a single crystal's, in the limit of zero pressure. The minimum conductivity is Cahill's estimate of what vibrations alone would carry in the same solid fully disordered, at high temperature, and isn't the crystal's.", "An elastically stable crystal can still have unstable vibrations."], "caution": "Some of these results are doubtful; see the notes after them.", "values": {"bulk_modulus_GPa": 53.4, "shear_modulus_GPa": 37.5, "young_modulus_GPa": 91.1, "poisson_ratio": 0.22, "elastically_stable": true, "elastic_constants_GPa": {"C11": 70.4, "C12": 41.6, "C13": 26.4, "C33": 172, "C44": 53.2, "C66": 48.7, "C16": -12.2}, "density_g_per_cm3": 2.69, "hydrostatic_bulk_modulus_GPa": 51.0, "bulk_modulus_bounds_GPa": [51.0, 55.8], "shear_modulus_bounds_GPa": [29.4, 45.6], "universal_anisotropy_index": 2.9, "bulk_over_shear_modulus": 1.42, "young_moduli_along_x_y_z_GPa": [37.2, 37.2, 160], "linear_compressibilities_along_x_y_z_per_TPa": [8.15, 8.15, 3.31], "longitudinal_sound_speed_km_per_s": 6.19, "transverse_sound_speed_km_per_s": 3.73, "mean_sound_speed_km_per_s": 4.13, "debye_temperature_K": 613, "minimum_lattice_thermal_conductivity_W_per_m_K": 1.9}, "structure": {"cell": {"a": 6.56, "c": 3.745}, "sites": [["Li", "8h", 0.2159, 0.3782, 0], ["Tc", "2a", 0, 0, 0], ["H", "2b", 0, 0, 0.5], ["H", "8h", 0.0607, 0.7342, 0]], "relaxed_in": "r²SCAN", "starting_structure": "a calculated one from the Alexandria database"}, "ground_state": {"method": "r²SCAN", "program": "dft", "energy_above_hull_meV_per_atom": 0, "magnetic_order": "none"}, "notes_on_the_results": {"notes": ["The crystal is so anisotropic that its polycrystal's shear modulus, and what follows from that, is only a rough guide.", "The remaining notes are on the crystal's structure and ground state.", "At its size, the gap in r²SCAN is typically 20 to 40% too narrow, by our tests, and can be under half the real one."]}, "run_times": {"this_property": ["r²SCAN relaxation in a fixed cell for the elastic constants, 4 runs (10 atoms, 256 k-points): from 5 s to 8 s (both of those: 3 steps) on 16 vCPUs, summing to 27 s.", "r²SCAN relaxation in a fixed cell for the elastic constants (10 atoms, 256 k-points, 2 steps): 12 s on 4 vCPUs (Intel Xeon).", "Together these used 8.0 vCPU-minutes."]}}